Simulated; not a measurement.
{"formula": "Sc8Cu2Ag", "space_group": "C2/m", "property": "relaxed structure and formation energy", "method": {"name": "r²SCAN", "program": "dft", "known_error": "On alloys and other crystals with few anions or none in our tests, it missed measured formation enthalpies by 0.05 eV per atom and volumes by 1.5% on average. Its competing phases and elements may have used any of our builds. Put on one zero, their energies agreed within 0.13 meV per atom in nine of ten, but about one magnetic run in fifty ended in another state."}, "notes": ["A learned potential took the relaxation's first steps, and DFT finished it. No distortion of lower symmetry was looked for, except any that an order of spins or orbitals brings, so the crystal may be unstable against one.", "The hull is built from a list of measured and predicted phases of these elements, in the same method. Most of those were relaxed by a learned potential and then loosely by DFT, which in a few left the potential's cell as it was.", "In our tests the cohesive energies of 22 transition metals missed by 0.4 eV per atom on average, and a compound carries its elements' errors in proportion.", "The states at the Fermi level are averaged over about 0.1 eV.", "A label such as Sc1 counts that element's sites, in the structure's order.", "The formation energy is relative to hcp Sc (ferromagnetic in r²SCAN, unlike the real metal; the moments lower that metal by about 40 meV per Sc atom), fcc Cu and fcc Ag.", "Our list of phases has no other structure of this formula, so none was compared."], "caution": "Some of these results are doubtful; see the notes after them.", "values": {"formation_energy_eV_per_atom": -0.07, "energy_above_hull_meV_per_atom": 96, "cohesive_energy_eV_per_atom": 3.97, "band_gap_eV": 0.0, "states_at_fermi_level_per_eV_per_atom": 0.66, "unenhanced_sommerfeld_coefficient_mJ_per_K2_per_mol_of_atoms": 1.55, "density_g_per_cm3": 4.23, "volume_Å3_per_atom": 21.24, "magnetic_order": "antiferromagnetic", "kind_of_order_is_decided_in_this_method": false, "net_moment_μB_per_formula_unit": 0.0, "dimensions_of_bonding": 3, "is_polar": false, "nearest_neighbours_Å": {"Cu–Cu": 2.68, "Sc–Cu": 2.7, "Sc–Ag": 2.89}, "neighbours": {"Sc1": "3 Cu (1 at 2.70 and 2 at 2.80 Å) and 9 Sc at 3.09 to 3.30 Å [anticuboctahedron]", "Sc2": "2 Cu at 2.80 Å (72° apart) and 10 Sc at 3.08 to 3.33 Å [anticuboctahedron]", "Sc3": "2 Ag at 2.89 Å, 2 Cu at 3.01 Å and 9 Sc at 3.08 to 3.56 Å", "Sc4": "2 Ag at 2.96 Å and 11 Sc at 3.24 to 3.64 Å", "Cu": "4 Cu (2 at 2.68 and 2 at 3.30 Å) and 7 Sc (1 at 2.70, 4 at 2.80 and 2 at 3.01 Å)", "Ag": "8 Sc (4 at 2.89 and 4 at 2.96 Å) and 2 Ag at 3.30 Å"}, "lowest_mixture_of_other_formulas": [{"formula": "Sc4CuAg", "space_group": "F-43m", "share_of_atoms": 0.545, "formation_energy_eV_per_atom": -0.202, "structure_is_by_analogy": true}, {"formula": "Sc2Cu", "space_group": "Pnma", "share_of_atoms": 0.273, "formation_energy_eV_per_atom": -0.205, "structure_is_by_analogy": true}, {"formula": "Sc", "share_of_atoms": 0.182}], "energy_above_that_mixture_meV_per_atom": 96}, "structure": {"cell": {"a": 17.602, "b": 3.297, "c": 8.253, "beta": 102.67}, "sites": [["Sc", "4i", 0.1202, 0, 0.4795], ["Sc", "4i", 0.1941, 0, 0.8548], ["Sc", "4i", 0.3686, 0, 0.8488], ["Sc", "4i", 0.4667, 0, 0.2749], ["Cu", "4i", 0.2549, 0, 0.3745], ["Ag", "2a", 0, 0, 0]], "relaxed_in": "r²SCAN", "before_relaxation": {"source": "a calculated one from the Alexandria database", "space_group": "C2/m", "cell": {"a": 17.65, "b": 3.319, "c": 8.22, "beta": 103.59}, "sites": [["Sc", "4i", 0.1186, 0, 0.48], ["Sc", "4i", 0.1925, 0, 0.8603], ["Sc", "4i", 0.3674, 0, 0.8429], ["Sc", "4i", 0.4661, 0, 0.2763], ["Cu", "4i", 0.2544, 0, 0.371], ["Ag", "2a", 0, 0, 0]]}}, "notes_on_the_results": {"notes": ["The magnetic order is undecided, since the lowest states are too close to rank with confidence. DFT often gives a metal weak moments that the real one lacks, so this one's may not be real."]}, "run_times": {"relaxation_and_ground_state": ["The learned potential PET-MAD, first guess at the structure, which DFT may not use (11 atoms): 8 s on 4 vCPUs (AMD EPYC).", "r²SCAN single point, 2 runs (11 atoms): 11 s (150 k-points, light settings) and 28 s (60 k-points, spin-polarised) on 4 vCPUs (AMD EPYC).", "r²SCAN single point, 19 runs (spin-polarised): from 13 s (11 atoms, 150 k-points, light settings) to 4.2 min (44 atoms, 60 k-points, light settings) on 16 vCPUs (AMD EPYC), summing to 23 min.", "r²SCAN relaxation, 2 runs (11 atoms, 192 k-points, spin-polarised): 34 s (5 steps) and 58 s (4 steps) on 16 vCPUs (AMD EPYC).", "r²SCAN single point with band energies (11 atoms, 400 k-points, bands at 320 k-points, spin-polarised): 1.9 min on 16 vCPUs (AMD EPYC).", "Together these used 7.1 vCPU-hours."]}}